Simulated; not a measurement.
{"formula": "Sc2Mn4Co3C3", "space_group": "C2/c", "property": "orbital make-up of the electronic states", "method": {"name": "r²SCAN, with Löwdin's projections of the states", "program": "our DFT code", "known_error": "In our tests on 61 crystals, our DFT code and VASP agreed within 0.05 eV on a centre and 1 point on a share nine times in ten, but another choice of orbitals often changes a share by 10 to 60% of itself, and typically moves a centre by 0.1 eV, or by 0.3 for an early metal's d and 0.7 for a metal's p."}, "notes": ["Our DFT code projects the states on free atoms' orbitals, made orthogonal by Löwdin's method, and our own script averages over energy, so counts and shares are approximate.", "A shell's centre is the mean energy of the middle 80% of its filled states, over all its element's atoms, and its marks are the means around their 10% and 90% points. Its count includes its share of the bonds, so a formally empty shell has one too.", "Energies are from the Fermi level, and states are counted down to −12 eV, or −17 for Sc 3d and C 2p. A shell may have gaps between its marks, so its centre is a mean and needn't be a level. Weight in a distant band can pull a mark far out, and the centre too.", "Densities of states are of both spins, and are converged to about 5%, except beside narrow peaks and in dips. Those at the Fermi level are averaged over about 0.1 eV, so beside a steep edge they take in its tail.", "The rest of the states lies in shells that aren't named, such as most elements' outer s, or in no orbital, as between the atoms. Most metals' empty p shells aren't projected on, so their neighbours' counts and shares take in part of that weight.", "The d shell of Sc is wide enough to take in part of the neighbours' states, so its weight in the filled states and at the Fermi level can be too high.", "The remaining notes are on the crystal's structure and ground state.", "r²SCAN puts the magnetic metals Cr, Fe and Co too low in energy beside many of their compounds, so one that has been made can seem unstable, most of all where that element is among its competing phases.", "r²SCAN can give a metal moments that are too large, or that the real one lacks, and can choose the wrong order."], "values": {"filled_shells": {"Sc 3d": {"electrons_per_atom": 1.9, "centre_eV": -2.77, "lower_mark_eV": -7.6, "upper_mark_eV": -0.6}, "Mn 3d": {"electrons_per_atom": 5.7, "centre_eV": -2.83, "lower_mark_eV": -5.5, "upper_mark_eV": -0.9}, "Co 3d": {"electrons_per_atom": 7.7, "centre_eV": -2.69, "lower_mark_eV": -4.3, "upper_mark_eV": -1.0}, "C 2p": {"electrons_per_atom": 3.4, "centre_eV": -4.48, "lower_mark_eV": -6.3, "upper_mark_eV": -1.6}}, "states_at_the_fermi_level_per_eV_per_atom": 0.29, "mean_states_per_eV_per_atom_in_ranges_from_the_fermi_level": {"−1.5 to 0 eV": 0.72, "−0.3 to 0 eV": 0.37, "0 to 0.3 eV": 0.57, "0 to 1.5 eV": 0.77}, "shares_at_the_fermi_level_percent": {"Co 3d": 47, "Mn 3d": 29, "Sc 3d": 9, "C 2p": 7, "the rest": 9}, "states_at_the_fermi_level_per_eV_per_atom_of_its_element": {"Sc 3d": 0.16, "Mn 3d": 0.24, "Co 3d": 0.53, "C 2p": 0.077}}, "structure": {"cell": {"a": 8.752, "b": 5.067, "c": 12.785, "beta": 103.41}, "sites": [["Sc", "8f", 0.0416, 0.0816, 0.8819], ["Mn", "8f", 0.1101, 0.4066, 0.0803], ["Mn", "8f", 0.2278, 0.4211, 0.4198], ["Co", "4e", 0, 0.4224, 0.25], ["Co", "8f", 0.2532, 0.3379, 0.7487], ["C", "4c", 0.25, 0.25, 0], ["C", "8f", 0.0882, 0.2641, 0.5001]], "relaxed_in": "r²SCAN", "starting_structure": "a calculated one from the Open Quantum Materials Database"}, "ground_state": {"method": "r²SCAN", "program": "our DFT code", "energy_above_hull_meV_per_atom": 124, "magnetic_order": "antiferromagnetic"}, "notes_on_the_results": {"notes": ["Within 1.5 eV of the Fermi level the density of states, per eV and atom and averaged over about 0.1 eV, is highest (1.09) at −1.35 eV. Within 1.5 eV of the Fermi level it is lowest (0.29) at the Fermi level."]}, "run_times": {"this_property": ["Our DFT code, r²SCAN single point with density of states (24 atoms, 8×8×8 k-mesh, 15×15×15 k-mesh for the density of states, spin-polarised): 40 min on 16 vCPUs (Intel Xeon)."]}}